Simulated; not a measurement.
{"formula": "Zn2SnO4", "space_group": "Cmmm", "property": "point defect", "of": {"defect": "Li on Zn's site"}, "method": {"name": "HSE06 supercell at one k-point, with the atoms held where r²SCAN left them after a search in PBEsol, and corrected for its size", "program": "VASP 6.6.1, with our DFT code for the band gap and the permittivities, and pydefect 0.10.1 for the correction", "known_error": "Only two deep acceptors' levels were checked, which were 0.06 and 0.13 eV deeper than measured; it binds localised holes less deeply than our study in r²SCAN, by up to 2 eV in the widest gaps."}, "notes": ["Charges from +1 to −1 were calculated, in a supercell of 63 atoms whose images lie 9.5 Å apart. There, at one mean-value k-point, away from Γ, VASP relaxed nine defect structures with PBEsol, and then, with r²SCAN, the best at each charge that the defect held. A relaxation stops, often at its first step in the second functional, once it is predicted to gain under 4 meV more in the first or 8 meV in the second, and that gain is counted. One that runs out of steps may have up to 50 meV left. The size correction (after Kumagai and Oba) uses a static permittivity of 9 to 41 by axis.", "Only the nearest neighbours are listed, so longer bonds may be left out.", "The remaining notes are on the crystal's structure and ground state.", "The gap of an oxide of Zn, Cd, In or tetravalent Sn in r²SCAN is often half the real one."], "caution": "Some of these results are doubtful; see the notes after them.", "values": {"host_band_gap_eV": 2.48, "stable_charges": [0, -1], "further_charges_may_be_stable": true, "transition_levels": [{"charges": "0/-1", "above_valence_band_eV": 0.88, "below_conduction_band_eV": 1.6}]}, "structure": {"cell": {"a": 5.701, "b": 8.912, "c": 3.222}, "sites": [["Zn", "4i", 0, 0.163, 0], ["Sn", "2c", 0.5, 0, 0.5], ["O", "4g", 0.2533, 0, 0], ["O", "4j", 0, 0.2759, 0.5]], "relaxed_in": "r²SCAN", "starting_structure": "a guess, made by putting other elements into another crystal's structure, and relaxing or resizing it with learned potentials"}, "ground_state": {"method": "r²SCAN", "program": "our DFT code", "energy_above_hull_meV_per_atom": 51, "magnetic_order": "none"}, "notes_on_the_results": {"notes": ["VASP then ran HSE06 on two of the defect's structures and on the perfect cell, with the atoms held. Those are the states that were stable in r²SCAN or might become so, and the hybrid hasn't tested any other charge. The valence-band top is the perfect cell's highest level, moved by r²SCAN's step from its k-point to the true top, and the gap of 2.5 eV is HSE06's by our DFT code. These values leave out spin–orbit coupling, which hardly changes the ground state's gap.", "As the Fermi level rises through the gap, the defect's charge goes from 0 to −1. (0/−1) lies 0.88 eV above the valence-band top and 1.60 eV below the conduction-band bottom. No positive state was found to be stable in the gap (but no starting structure put a second hole into the first one's distortion).", "Counting from the valence-band top, the study from r²SCAN's energies, in the same gap, has (0/−1) at 1.08 eV. That study's energy at a charge of 0 isn't plain r²SCAN's, whose self-interaction tends to spread a carrier. The trapped hole's energy is taken from its orbital, as calculated in the same structure without that carrier.", "At a charge of −1, it has 4 O at 1.87 to 2.08 Å, where Zn had 4 O at 1.90 to 2.05 Å. At a charge of 0, with one unpaired electron and 70% of the atoms' spin on one O, it has 4 O at 1.86 to 2.03 Å, where Zn had 4 O at 1.90 to 2.05 Å.", "With self-interaction taken out, the study in r²SCAN traps a hole 1.08 eV from the valence-band top, at a charge of 0. Methods can differ by half an eV or more on such a carrier, even on one structure.", "HSE06 often makes so wide a gap too narrow, by a few tenths of an eV or, in the widest, by over 2 eV, so levels may lie further from one edge or both than is given, and one just inside the true gap may be missed.", "The remaining notes are on the crystal's structure and ground state.", "Another structure of this formula, one from the Materials Project in space group Imma, lies 32 meV per atom below the crystal."]}, "run_times": {"this_property": ["Our DFT code, r²SCAN single point (7 atoms, 120 k-points): 4 s on 4 vCPUs (AMD EPYC).", "Our DFT code, HSE06 single point with band energies (7 atoms, 225 k-points, bands at 3 k-points): 39 s on 16 vCPUs (AMD EPYC).", "Our DFT code, r²SCAN single point with band energies (7 atoms, 250 k-points, bands at 4 k-points): 6 s on 4 vCPUs (AMD EPYC).", "Our DFT code, r²SCAN DFPT Γ-point phonons, permittivity and Born charges with their ground state (7 atoms, 288 k-points, further k-points of its own for the field's response): 37 s on 16 vCPUs (AMD EPYC).", "pydefect, finite-size charge corrections, 13 runs: 2 to 3 s each on 4 vCPUs (AMD EPYC), summing to 29 s.", "Its runs, timed or not, include those on the perfect crystal, and the semilocal search for the defect's structures."]}}